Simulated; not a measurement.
{"property": "the formation energy and dipole of a step, from a vicinal face", "crystal": "TiN, in the rock salt structure", "terrace": "(100)", "step": "the step along [011]", "vicinal_face": "(9 -1 1)", "PBEsol_sizes_ang": {"terraces' width": 13.4, "step's period": 2.98, "step's height": 2.11}, "series": ["The step along [011] on TiN(100), by the terraces' width", "The step along [011] between (100) terraces, on the (9 -1 1) faces of rock salt crystals, by the crystal"], "method": "Plane-wave PAW DFT in VASP 6.6.1, in r²SCAN+rVV10, PBEsol, RPBE and LDA, with the datasets N and Ti_pv (made for PBE), a cutoff of 500 eV and 0.3 eV of first-order Methfessel–Paxton smearing, from which the energies are extrapolated to none. In rVV10, b is 11.95. PBEsol relaxed the atoms, keeping their symmetry, until no force passed 0.009 eV/Å, with rough real-space projectors and 20 k-points in the whole zone. Each method's energy is a single point on that structure, stretched to the method's own bulk lattice, on 104 k-points in PBEsol and as dense a mesh in the others. Each slab's energy includes a small correction for the truncation of its Ewald sum. The runs have no spin. There is no spin–orbit, zero-point or thermal term. No reconstruction was tried, though some real faces and edges have one.", "definitions": "A vicinal face is a regular staircase of terraces and steps, each one layer high. The step's energy is the face's energy less that of its terraces, for each period or length of step, so it includes the steps' interaction at this spacing. The terraces' part is read from a straight line through the energies of relaxed flat slabs of 4 to 12 layers, whose single points have 1444 k-points, at as many Ti atoms for the area projected on the terrace. That fit, and the mean that gives the terrace's work function, weight the thicker slabs more. The edge can end at different rows of atoms, and 2 such endings are given, from the lowest in PBEsol up. No edge with partly filled rows or swapped atoms was tried. An edge with more or less N has an energy that depends on the chemical potentials. It's given midway between the limits that the pure elements set at 0 K (with N as N₂ gas), and at each limit, though other compounds may narrow that range. The dipole is the fall in the work function from the flat terrace's, times the face's area for each period of step and the vacuum's permittivity, and is positive with its positive end outward. Each slab was cut from the bulk crystal with a centre of inversion, so that its two faces are alike, and no atom is held. Lengths are in Å, and atoms are listed from the outermost in. Neighbours are those within 2.53 Å as cut. An atom's move and the mean change in its distances to them are from the slab as cut. Its d centre is the mean energy of its filled d states, relative to the Fermi level.", "known_errors": "This method missed our check against 13 measured step energies, some of which are free energies at high temperature. r²SCAN+rVV10's median error was 17% (PBEsol 11%, LDA 14%, RPBE 41%), within our mark of 20%, but only 61% of clearly different pairs came in the right order, where we asked for 80%. Its eight values on Cu, Ag, Pt and Pb were all within 20%, and two on TiN(100) within 31%. On Nb(110) it was five times the measured value, whose surface probably held oxygen. Its dipoles were 28% under the measured one on Cu(111), and 76% under on Pt(111). In PBEsol tests, steps' energies on Cu(111), Cu(100), Ru(0001), Mo(110) and Ir(111) stayed within ±1.5% in slabs 16 to 24 Å thick. Al's were up to 17% higher at 18 Å than at 24 Å with a denser k-mesh and wider smearing, and their dipoles were up to 3.5 times as large, or of the other sign. From 24 to 36 Å, four of Al's then stayed within ±3%, though their dipoles still moved by 10 to 28%. One on Ir(110) varied by ±9% from 18 to 30 Å, one on Pb(100) by ±10% from 18 to 24 Å, and one on Pb(111) by ±13% from 18 to 36 Å. On wide terraces of Cu and Ag, a k-mesh 1.7 times as dense each way moved them by 1 to 3%. Relaxing in each method moved those on Cu, Ru, Mo and TiN(100) by at most 0.5%. None of 13 steps found a lower structure when shaken in a cell twice as long.", "endings": [{"ending": "the first, in which the atom with fewest neighbours is N, with 3, and each period has 0.5 more N atoms than the crystal and its terraces would have", "step_energy_meV_per_period": {"r²SCAN+rVV10": 821, "PBEsol": 1046, "RPBE": 829, "LDA": 1125}, "step_energy_meV_per_ang": {"r²SCAN+rVV10": 274.1, "PBEsol": 351.4, "RPBE": 274.0, "LDA": 380.6}, "agreement": "The methods agree on its sign, and their range is 32% of their mean.", "step_energy_at_the_Ti-rich_limit_meV_per_period": {"r²SCAN+rVV10": 1843, "PBEsol": 2018, "RPBE": 1597, "LDA": 2214}, "step_energy_at_the_N-rich_limit_meV_per_period": {"r²SCAN+rVV10": -202, "PBEsol": 75, "RPBE": 62, "LDA": 36}, "changes_in_PBEsol's_energy_per_period_in_numerical_checks": {"a slab about 13 Å thick in place of 18": "-75 meV (7%)", "a k-mesh about 1.25 times as coarse each way": "+3 meV (0%)", "the two flat slabs of the nearest thicknesses in place of the line through all": "+24 meV (2%)"}, "trial_with_spin": "In r²SCAN+rVV10, on the relaxation's k-mesh and begun with 1 μB on each transition-metal atom, the thinner slab kept no moment over 0.05 μB.", "vicinal_face's_surface_energy_J_per_m2": {"r²SCAN+rVV10": 2.105, "PBEsol": 1.909, "RPBE": 1.351, "LDA": 2.138}, "vicinal_face's_work_function_eV": {"r²SCAN+rVV10": 3.49, "PBEsol": 3.56, "RPBE": 3.36, "LDA": 3.85}, "step_dipole_debye_per_period": {"r²SCAN+rVV10": -0.635, "PBEsol": -0.608, "RPBE": -0.64, "LDA": -0.592}, "change_in_PBEsol's_dipole_on_the_thinner_slab": "+0.012 debye (2%)", "in_PBEsol": {"missing_neighbours_per_period_beyond_the_terraces'": 2.0, "fall_in_the_step's_energy_by_relaxation_meV_per_period": 695, "slab": {"face": "(9 -1 1)", "atoms": {"N": 39, "Ti": 38}, "thickness_in_the_terrace's_layers": 8.4, "cell_ang": [[2.978, 0.0, 0.0], [1.489, 13.563, 0.0], [0.0, 0.0, 29.6]], "upper_face's_atoms_that_lack_neighbours": ["N at 1.49 1.34 23.49; 3 neighbours; moved by +0.00 -0.29 -0.10; bonds -8.4%", "Ti at 2.98 0.14 23.24; 5 neighbours; moved by +0.00 -0.03 -0.11; bonds -3.6%; d centre -3.66 eV", "N at 2.98 12.14 23.13; 5 neighbours; moved by +0.00 -0.12 +0.01; bonds +1.0%", "Ti at 1.49 10.76 22.74; 5 neighbours; moved by +0.00 -0.03 -0.15; bonds -2.1%; d centre -3.68 eV", "N at 2.98 9.28 22.68; 5 neighbours; moved by +0.00 -0.04 +0.03; bonds +0.5%", "Ti at 1.49 7.85 22.29; 5 neighbours; moved by +0.00 +0.01 -0.14; bonds -1.7%; d centre -3.62 eV", "N at 2.98 6.39 22.24; 5 neighbours; moved by +0.00 +0.02 +0.04; bonds +0.1%", "Ti at 1.49 4.97 21.85; 5 neighbours; moved by +0.00 +0.07 -0.12; bonds -1.6%; d centre -3.56 eV", "N at 2.98 3.50 21.78; 5 neighbours; moved by +0.00 +0.07 +0.05; bonds -0.5%"]}}}, {"ending": "the second, in which the atom with fewest neighbours is Ti, with 3, and each period has 0.5 fewer N atoms than the crystal and its terraces would have", "step_energy_meV_per_period": {"r²SCAN+rVV10": 1447, "PBEsol": 1348, "RPBE": 1156, "LDA": 1440}, "step_energy_meV_per_ang": {"r²SCAN+rVV10": 483.3, "PBEsol": 452.6, "RPBE": 381.9, "LDA": 487.1}, "agreement": "The methods agree on its sign, and their range is 22% of their mean.", "step_energy_at_the_Ti-rich_limit_meV_per_period": {"r²SCAN+rVV10": 424, "PBEsol": 376, "RPBE": 389, "LDA": 351}, "step_energy_at_the_N-rich_limit_meV_per_period": {"r²SCAN+rVV10": 2470, "PBEsol": 2319, "RPBE": 1923, "LDA": 2529}, "changes_in_PBEsol's_energy_per_period_in_numerical_checks": {"a slab about 13 Å thick in place of 18": "-49 meV (4%)", "a k-mesh about 1.25 times as coarse each way": "+4 meV (0%)", "the two flat slabs of the nearest thicknesses in place of the line through all": "+23 meV (2%)"}, "trial_with_spin": "In r²SCAN+rVV10, on the relaxation's k-mesh and begun with 1 μB on each transition-metal atom, the thinner slab kept up to 0.49 μB on an atom, and changed in energy by -44 meV for each period of step, with its terrace and all that lies beneath.", "vicinal_face's_surface_energy_J_per_m2": {"r²SCAN+rVV10": 2.35, "PBEsol": 2.029, "RPBE": 1.476, "LDA": 2.265}, "vicinal_face's_work_function_eV": {"r²SCAN+rVV10": 3.17, "PBEsol": 3.17, "RPBE": 2.99, "LDA": 3.42}, "step_dipole_debye_per_period": {"r²SCAN+rVV10": -0.289, "PBEsol": -0.189, "RPBE": -0.231, "LDA": -0.139}, "change_in_PBEsol's_dipole_on_the_thinner_slab": "+0.004 debye (2%)", "in_PBEsol": {"missing_neighbours_per_period_beyond_the_terraces'": 2.0, "fall_in_the_step's_energy_by_relaxation_meV_per_period": 259, "slab": {"face": "(9 -1 1)", "atoms": {"Ti": 39, "N": 38}, "thickness_in_the_terrace's_layers": 8.7, "cell_ang": [[2.978, 0.0, 0.0], [1.489, 13.563, 0.0], [0.0, 0.0, 29.6]], "upper_face's_atoms_that_lack_neighbours": ["Ti at 2.98 1.42 23.43; 3 neighbours; moved by +0.00 -0.22 -0.15; bonds -6.2%; d centre -2.79 eV", "N at 1.49 0.10 23.41; 5 neighbours; moved by +0.00 -0.07 +0.06; bonds -0.8%", "Ti at 1.49 12.21 22.97; 5 neighbours; moved by +0.00 -0.05 -0.15; bonds -1.2%; d centre -3.41 eV", "N at 2.98 10.74 22.92; 5 neighbours; moved by +0.00 -0.04 +0.03; bonds +0.2%", "Ti at 1.49 9.34 22.52; 5 neighbours; moved by +0.00 +0.02 -0.14; bonds -1.7%; d centre -3.63 eV", "N at 2.98 7.86 22.46; 5 neighbours; moved by +0.00 +0.01 +0.04; bonds +0.5%", "Ti at 1.49 6.42 22.07; 5 neighbours; moved by +0.00 +0.04 -0.12; bonds -1.4%; d centre -3.54 eV", "N at 2.98 4.95 22.04; 5 neighbours; moved by +0.00 +0.05 +0.08; bonds -0.4%", "Ti at 1.49 3.56 21.73; 5 neighbours; moved by +0.00 +0.13 +0.00; bonds +0.0%; d centre -3.26 eV"]}}}], "terrace's_surface_energy_J_per_m2": {"r²SCAN+rVV10": 1.805, "PBEsol": 1.512, "RPBE": 1.045, "LDA": 1.706}, "terrace's_work_function_eV": {"r²SCAN+rVV10": 2.9, "PBEsol": 2.99, "RPBE": 2.78, "LDA": 3.29}, "crystal's_formation_energy_eV_per_formula_unit": {"r²SCAN+rVV10": -4.09, "PBEsol": -3.89, "RPBE": -3.07, "LDA": -4.36}, "bulk_lattices_ang": {"r²SCAN+rVV10": {"a": 4.235}, "PBEsol": {"a": 4.211}, "RPBE": {"a": 4.28}, "LDA": {"a": 4.181}}, "doubts": ["Some of these results are doubtful; see the notes after them."], "notes_on_the_results": {"doubts": ["Of the second ending: In r²SCAN+rVV10, spin lowers the thinner slab by 44 meV for each period of step, so that method's values, which are without spin, aren't of its lowest state. The other methods weren't tried with spin."]}, "run_times": ["r²SCAN+rVV10 fit of a bulk lattice, in VASP, 2 runs (2 atoms): 189 to 1,588 s each on 16 vCPUs (AMD EPYC).", "PBEsol fit of a bulk lattice, in VASP, 2 runs (2 atoms): 48 to 453 s each on 16 vCPUs (AMD EPYC).", "RPBE fit of a bulk lattice, in VASP, 2 runs (2 atoms): 60 to 341 s each on 16 vCPUs (AMD EPYC).", "LDA fit of a bulk lattice, in VASP, 2 runs (2 atoms): 68 to 409 s each on 16 vCPUs (AMD EPYC).", "PBEsol relaxation of a slab, in VASP, 4 runs (55 to 77 atoms): 1,221 to 5,032 s each on 32 vCPUs (AMD EPYC).", "r²SCAN+rVV10 single point of a slab, in VASP, 5 runs (55 to 77 atoms): 434 to 8,754 s each on 32 vCPUs (AMD EPYC, Intel Xeon).", "PBEsol relaxation of a slab, in VASP, 9 runs (8 to 24 atoms): 217 to 1,966 s each on 16 vCPUs (AMD EPYC).", "r²SCAN+rVV10 single point of a slab, in VASP, 9 runs (8 to 24 atoms): 535 to 3,636 s each on 16 vCPUs (AMD EPYC).", "r²SCAN+rVV10 fit of a bond length, in VASP (2 atoms): 509 s on 16 vCPUs (AMD EPYC).", "PBEsol single point of a slab, in VASP, 6 runs (55 to 77 atoms): 2,524 to 8,069 s each on 32 vCPUs (AMD EPYC, Intel Xeon).", "PBEsol single point of a slab, in VASP, 9 runs (8 to 24 atoms): 178 to 1,937 s each on 16 vCPUs (AMD EPYC).", "PBEsol fit of a bond length, in VASP (2 atoms): 61 s on 16 vCPUs (AMD EPYC).", "RPBE single point of a slab, in VASP, 2 runs (77 atoms): 4,865 to 5,071 s each on 32 vCPUs (AMD EPYC).", "RPBE single point of a slab, in VASP, 9 runs (8 to 24 atoms): 150 to 1,679 s each on 16 vCPUs (AMD EPYC, Intel Xeon).", "RPBE fit of a bond length, in VASP (2 atoms): 78 s on 16 vCPUs (AMD EPYC).", "LDA single point of a slab, in VASP, 2 runs (77 atoms): 3,794 to 5,402 s each on 32 vCPUs (AMD EPYC).", "LDA single point of a slab, in VASP, 9 runs (8 to 24 atoms): 160 to 1,466 s each on 16 vCPUs (AMD EPYC, Intel Xeon).", "LDA fit of a bond length, in VASP (2 atoms): 56 s on 16 vCPUs (AMD EPYC)."]}